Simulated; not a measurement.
{"what": "the N 1s, Hf 4f, Ti 2p and O 1s XPS lines at a defect", "defect": "interstitial N", "place": "2.1 Å from the electrode's outer plane at interface 1", "stack": "monoclinic HfO₂(010) between TiN(001) electrodes", "series": ["XPS lines: Interstitials at interface 1, in a stack of monoclinic HfO₂(010) between TiN(001) electrodes, by the element", "XPS lines: Interstitial N at the interface, for monoclinic HfO₂ between electrodes, by the electrode"], "model": "The clean cell has 288 atoms and an area of 107 Å², with sides of 10.6 and 10.7 Å. It repeats the electrode and the oxide with no vacuum, so it's a shorted capacitor with two interfaces, whose outer planes of metal are 21.5 Å apart. The electrode is 5 atomic planes of rock-salt TiN(001). It's strained by +2.5% and −3.0% in the plane, to fit the oxide, which has r²SCAN's lattice. The oxide has its exact formula, with no further oxygen for the electrode. From interface 1 to 2, its planes of 8 cations have 12, 12, 16, 16, 16, 16, 13 and 11 O atoms before, between and after them. The electrode has drawn O outwards, so that the oxide's outer layers are rebuilt and have O vacancies of their own. The learned potential PET-MAD annealed its faces from 2200 K, with springs that kept the electrode whole and the layers from mixing. r²SCAN took the lowest of 3 such stacks, tried 14 local disturbances on it (none of the last round lowered it by over 0.06 eV), and relaxed its atoms and period. It is one model, and a real interface has many structures. ", "method": "XPS binding energies by ΔSCF in VASP 6.6.1, with plane waves to 420 eV and PAW potentials, in the meta-GGA r²SCAN, the meta-GGA LAK and the GGA PBEsol, each self-consistent. A binding energy is the total energy with one core electron taken from one atom, less the ground state's, with the atoms held. The valence electrons relax about the hole. The hole is spherical and has no spin, and the other core electrons are frozen, so there are no multiplets, spin–orbit splittings, satellites or widths. The structures were relaxed beforehand in our DFT code's r²SCAN. The runs have the one k-point (¼, ¼, 0), 0.2 eV of Gaussian smearing and no spin. The electron goes to the Fermi level, so the cell stays neutral. The hole's periodic images are removed by this study's own model of a Gaussian charge between grounded plates, with the oxide's calculated optical permittivity. The metal's electrons screen the hole, partly on its own atom, whose gain is counted in the bands within about 1 eV of the Fermi level. Holes are made only in the metal and within about 5.5 Å of it, since in so small a cell a further one and its images can pull the oxide's conduction band down to the Fermi level. The defect has the lowest form that a search found near its site, from starts that were built by rule or proposed by learned potentials. It's named as it was built, and its bonds show what it became. Only a few of the added and near atoms have a hole. Most near ones were picked for a bond to an added atom or for the largest change of their potential in our DFT code, so they aren't typical. The Fermi level sets its charge. Its own images are removed by that model too, with the static permittivity and a charge that is fitted to the far atoms' levels. The PAW files are Hf_sv_GW, N, O and Ti_sv. Where mixing didn't settle, a run went on by direct minimisation, and any error from FEXCP is that first try's.", "known_errors": "Against measurements, this study's HSE06 values (r²SCAN's at metals) were off on average by 0.32 eV (28.4%) in 55 shifts of atoms at interfaces or defects (with the right sign in 50 of the 51 of 0.3 eV or more), 0.33 eV (12.1%) in 16 shifts between layers (with the right sign in 16 of the 16 of 0.3 eV or more) and 0.42 eV (42% of a typical shift of 1 eV) in 38 lines counted from another element's or from a metal's Fermi level. Our marks are 25% with nine right signs in ten for each of the first two groups, and 0.5 eV for the third. By those, the first misses. Without GeO₂'s values, whose miss led us to change Ge's PAW file, the first group was 0.29 eV (26.6%) off, and the first misses. 49 more measured values have no calculated one. A measured peak's assignment to a bonding is itself often inferred, and some were measured on another shell, as Ga's and Ge's 3d. Of the shifts in the first two groups, O's 12 were 0.50 eV (32.1%) off. As a test of the frozen core, HSE06's shifts between gas molecules were set against all-electron ΔSCF in PySCF: N 1s was, on average over 5 shifts, 0.07 eV (2%) off; Hf 4f was, on average over 3 shifts, 0.29 eV (21%) too large; Ti 2p was, in one shift, 0.29 eV (7%) too large; O 1s was, on average over 15 shifts, 0.02 eV (1%) off. The oxide's binding energies include this model's interface dipole, and are probably too high: against 18 measurements, such stacks' barriers for electrons in our DFT code's HSE06 were 0.8 eV off on average (25%) with oxidised interfaces and 1.3 eV (42%) with stoichiometric ones, mostly too low. In r²SCAN, in two stacks on Ru, a 4 × 4 mesh of k-points lowered the metal's line by 0.12 to 0.13 eV, which can be most of a metal atom's shift, and six of the oxide's by up to 0.06 eV (6% of a shift of 1 eV). In four stacks, twice the area moved eight of the oxide's lines by −0.07 to +0.12 eV. It raised most those whose hole draws part of an electron into the oxide, as happens where the barrier is low. ", "notes": ["With the defect, O121 lies 2.5 Å from its own site in the clean stack; the added N289 has taken the site of O121; 12 bonds beyond the defect's own atoms have formed or broken, so the changes include a rearrangement of the stack.", "The electrode has drawn O outwards, so that the oxide's outer layers are rebuilt and have O vacancies of their own. ", "No value is given where the hole and its periodic images pull an empty level of the oxide down to the Fermi level, and so draw electrons from the metal, which sudden photoemission need not do. That is so in r²SCAN, LAK and PBEsol for Hf254 in the clean stack, Hf156 in the clean stack and Hf253 in the clean stack.", "A hole within 3.5 Å of the metal can take much of an electron from it. Its value is then that of this well-screened state, which lies up to about 1 eV under the poorly screened one, may hold only part of the line's intensity, and doesn't count in a mean line. That is so in r²SCAN, LAK and PBEsol for Hf133 in the clean stack and Hf133 with the defect."], "conventions": "A shift is positive where the binding energy is higher, and counts from a layer's mean line in the clean stack: N 1s and Ti 2p from that of the electrode and Hf 4f and O 1s from that of the monoclinic HfO₂(010). A mean line is that of the layer's regular inner atoms, with their mean initial state and the mean screening of up to three of them. In the oxide they are those 3 to 5.5 Å from the metal, which screens them more than it would a thick film, and so unevenly that this zero is uncertain by a few tenths of an eV. A shift's initial-state part is that of the core's Kohn–Sham level in the ground state, and its final-state part is the rest, which comes from how the hole is screened. Each binding energy is calculated as a difference from the same line in a gas, and put on an absolute scale by the measured N 1s at 405.56 eV in NH₃ (as given in Huang, J. Chem. Theory Comput., 20, 7990, 2024), Ti 2p₃/₂ at 465.4 eV in TiCl₄ (as given in Kahk, Faraday Discuss., 236, 364, 2022) and O 1s at 539.9 eV in H₂O (as given in Huang, J. Chem. Theory Comput., 20, 7990, 2024). A shift uses no measured value. Bader charges are our DFT code's, in r²SCAN, without the hole. Atoms keep their numbers in the clean stack. A depth counts from the plane that divides two layers, which an interface's own atoms can lie on either side of. Added atoms follow the last. A change is an atom's binding energy with the defect, less its own in the clean stack. Places in Å count from the defect's centre, with z across the layers.", "mean_lines_of_the_clean_stack": [{"line": "Ti 2p", "layer": "electrode", "inner_atoms": 12, "of_which_a_hole_counts_in_the_mean": 1, "shift_eV": "the zero", "Ti 2p₃/₂ binding energy from the Fermi level, eV": {"r²SCAN": 455.09, "LAK": 454.97, "PBEsol": 455.52}, "standard_deviation_of_their_initial_state_shifts_in_PBEsol_eV": 0.02}, {"line": "N 1s", "layer": "electrode", "inner_atoms": 12, "of_which_a_hole_counts_in_the_mean": 1, "shift_eV": "the zero", "N 1s binding energy from the Fermi level, eV": {"r²SCAN": 397.03, "LAK": 396.97, "PBEsol": 397.26}, "standard_deviation_of_their_initial_state_shifts_in_PBEsol_eV": 0.03}, {"line": "Hf 4f", "layer": "monoclinic HfO₂(010)", "inner_atoms": 9, "of_which_a_hole_counts_in_the_mean": 0, "shift_eV": "the zero", "standard_deviation_of_their_initial_state_shifts_in_PBEsol_eV": 0.33}, {"line": "O 1s", "layer": "monoclinic HfO₂(010)", "inner_atoms": 25, "of_which_a_hole_counts_in_the_mean": 3, "shift_eV": "the zero", "O 1s binding energy from the Fermi level, eV": {"r²SCAN": 531.34, "LAK": 531.37, "PBEsol": 531.31}, "standard_deviation_of_their_initial_state_shifts_in_PBEsol_eV": 0.31, "part of the line that is screening by the other layers, in the continuum model, eV": -0.27}], "the_same_atoms_in_the_clean_stack": [{"atom": "Hf133", "place": "2.2 Å into the monoclinic HfO₂(010) from the electrode's outer plane at interface 1", "bonds_angstrom": {"O122": 2.009, "O125": 2.016, "O143": 2.098, "O121": 2.132, "N100": 2.145, "O149": 2.173}, "bader_charge": 2.53, "Hf 4f binding energy from the Fermi level, less that of gaseous HfF₄ from the vacuum, eV": {"r²SCAN": -9.09, "LAK": -8.91, "PBEsol": -9.1}, "its_gain_of_electrons_with_the_hole_in_r²SCAN": 0.62}, {"atom": "Ti111", "place": "in the electrode's outer plane at interface 1", "bonds_angstrom": {"N79": 2.028, "N106": 2.059, "N100": 2.123, "N107": 2.138, "N99": 2.171, "O121": 2.299}, "bader_charge": 1.81, "Ti 2p shift, eV": {"r²SCAN": -0.02, "LAK": -0.04, "PBEsol": 0.0}, "parts_of_PBEsol's_shift_eV": {"initial_state": 0.07, "final_state": -0.07}, "Ti 2p₃/₂ binding energy from the Fermi level, eV": {"r²SCAN": 455.07, "LAK": 454.93, "PBEsol": 455.52}}, {"atom": "O121", "place": "2.2 Å into the monoclinic HfO₂(010) from the electrode's outer plane at interface 1", "bonds_angstrom": {"Hf133": 2.132, "Hf134": 2.207, "Ti111": 2.299, "Hf131": 2.389, "Hf130": 2.456}, "bader_charge": -1.45, "O 1s shift, eV": {"r²SCAN": 0.58, "LAK": 0.59, "PBEsol": 0.54}, "parts_of_PBEsol's_shift_eV": {"initial_state": 0.96, "final_state": -0.42}, "O 1s binding energy from the Fermi level, eV": {"r²SCAN": 531.92, "LAK": 531.96, "PBEsol": 531.85}, "its_gain_of_electrons_with_the_hole_in_r²SCAN": 0.0}], "with_the_defect": [{"place": "2.1 Å into the monoclinic HfO₂(010) from the electrode's outer plane at interface 1", "new_bonds_angstrom": {"Ti111–N289": 2.09, "O121–Hf153": 1.99, "Hf129–O149": 2.31, "Hf130–N289": 2.31, "Hf131–N289": 2.38, "Hf133–N289": 2.19, "Hf134–N289": 2.18, "Hf135–O148": 2.48, "O137–Hf158": 2.36, "O138–Hf153": 2.08, "Hf153–O174": 2.34}, "broken_bonds_angstrom": {"N101–Hf129": 3.08, "Ti111–O121": 4.38, "O121–Hf130": 4.1, "O121–Hf134": 3.9, "O149–Hf153": 3.96, "Hf153–O169": 3.18}, "atoms_with_a_hole": [{"atom": "N289", "which": "added", "place": "2.1 Å into the monoclinic HfO₂(010) from the electrode's outer plane at interface 1", "bonds_angstrom": {"Ti111": 2.088, "Hf134": 2.183, "Hf133": 2.189, "Hf130": 2.307, "Hf131": 2.375}, "bader_charge": -1.81, "N 1s shift, eV": {"r²SCAN": -0.41, "LAK": -0.4, "PBEsol": -0.46}, "parts_of_PBEsol's_shift_eV": {"initial_state": -0.79, "final_state": 0.33}, "N 1s binding energy from the Fermi level, eV": {"r²SCAN": 396.62, "LAK": 396.57, "PBEsol": 396.8}, "its_gain_of_electrons_with_the_hole_in_r²SCAN": 0.0}, {"atom": "Hf133", "which": "bonded to the added N", "place": "2.7 Å into the monoclinic HfO₂(010) from the electrode's outer plane at interface 1", "bonds_angstrom": {"O149": 2.0, "O125": 2.082, "O122": 2.123, "O121": 2.129, "O143": 2.13, "N289": 2.189, "N100": 2.616}, "bader_charge": 2.58, "Hf 4f binding energy from the Fermi level, less that of gaseous HfF₄ from the vacuum, eV": {"r²SCAN": -8.95, "LAK": -8.75, "PBEsol": -9.01}, "its_gain_of_electrons_with_the_hole_in_r²SCAN": 0.4, "change_eV": {"r²SCAN": 0.14, "LAK": 0.15, "PBEsol": 0.08}, "parts_of_PBEsol's_change_eV": {"initial_state": -0.34, "final_state": 0.42}}, {"atom": "Ti111", "which": "bonded to the added N", "place": "in the electrode's outer plane at interface 1", "bonds_angstrom": {"N100": 2.069, "N289": 2.088, "N79": 2.105, "N99": 2.13, "N106": 2.143, "N107": 2.173}, "bader_charge": 1.92, "Ti 2p shift, eV": {"r²SCAN": 0.27, "LAK": 0.29, "PBEsol": 0.22}, "parts_of_PBEsol's_shift_eV": {"initial_state": 0.26, "final_state": -0.04}, "Ti 2p₃/₂ binding energy from the Fermi level, eV": {"r²SCAN": 455.36, "LAK": 455.26, "PBEsol": 455.74}, "change_eV": {"r²SCAN": 0.29, "LAK": 0.33, "PBEsol": 0.22}, "parts_of_PBEsol's_change_eV": {"initial_state": 0.18, "final_state": 0.04}}, {"atom": "O121", "which": "2.6 Å from the defect's centre", "place": "4.1 Å into the monoclinic HfO₂(010) from the electrode's outer plane at interface 1", "bonds_angstrom": {"Hf153": 1.987, "Hf133": 2.129, "Hf131": 2.145}, "bond_angles_degrees": [88, 103, 140], "bader_charge": -1.32, "O 1s shift, eV": {"r²SCAN": -0.41, "LAK": -0.4, "PBEsol": -0.4}, "parts_of_PBEsol's_shift_eV": {"initial_state": -0.29, "final_state": -0.11}, "O 1s binding energy from the Fermi level, eV": {"r²SCAN": 530.93, "LAK": 530.97, "PBEsol": 530.92}, "its_gain_of_electrons_with_the_hole_in_r²SCAN": 0.0, "change_eV": {"r²SCAN": -0.99, "LAK": -0.99, "PBEsol": -0.93}, "parts_of_PBEsol's_change_eV": {"initial_state": -1.25, "final_state": 0.32}}], "near_atoms_angstrom": {"N289": [0.0, 0.0, 0.0], "Ti111": [-0.07, 0.06, -2.09], "Hf134": [2.17, -0.23, 0.17], "Hf133": [-2.07, 0.43, 0.55], "Hf130": [-0.44, -2.26, 0.2], "Hf131": [0.2, 2.33, 0.4], "O121": [-0.86, 1.4, 2.01], "O125": [-2.41, -1.54, -0.04], "O146": [1.71, -2.32, -0.02], "O127": [2.24, 1.82, -0.04], "N106": [2.03, -0.35, -2.04], "N107": [-0.37, -2.09, -2.03], "N99": [0.24, 2.17, -2.0], "N100": [-2.11, 0.46, -2.07], "O138": [1.95, -0.21, 2.29], "O143": [-1.88, 2.46, -0.06], "O142": [-0.71, -2.15, 2.23]}, "PBEsol's initial-state changes of the near atoms' lines, with no hole, eV": {"Ti111 2p": 0.18, "Hf134 4f": -0.3, "Hf133 4f": -0.34, "Hf130 4f": -0.35, "Hf131 4f": 0.05, "O121 1s": -1.25, "O125 1s": -0.56, "O146 1s": -0.27, "O127 1s": -0.32, "N106 1s": -0.08, "N107 1s": -0.17, "N99 1s": -0.13, "N100 1s": -0.19, "O138 1s": 0.49, "O143 1s": -0.55, "O142 1s": -0.19}}], "agreement_of_the_functionals_on_the_changes": {"margin": 0.1, "all methods": {"on_each_atom's_sign": {"agree": 2, "disagree": 0, "too_close_to_tell": 1}, "on_each_pair's_order": {"agree": 3, "disagree": 0}}, "LAK against r²SCAN": {"on_each_atom's_sign": {"agree": 3, "disagree": 0}, "on_each_pair's_order": {"agree": 3, "disagree": 0}, "mean_difference": 0.0167, "mean_absolute_difference_as_percent_of_the_mean_size": 3.5, "mean_absolute_difference_in_changes_between_atoms_as_percent_of_their_mean_size": 3.1}, "PBEsol against r²SCAN": {"on_each_atom's_sign": {"agree": 2, "disagree": 0, "too_close_to_tell": 1}, "on_each_pair's_order": {"agree": 3, "disagree": 0}, "mean_difference": -0.0233, "mean_absolute_difference_as_percent_of_the_mean_size": 13.4, "mean_absolute_difference_in_changes_between_atoms_as_percent_of_their_mean_size": 10.2}}, "median minutes for one hole on 32 CPUs, with each functional starting from the last one's orbitals": {"PBEsol": 14.9, "r²SCAN": 14.1, "LAK": 19.1}, "run_times": ["single points of the ground state in VASP, in PBEsol, then r²SCAN, then LAK, 2 runs (288 to 289 atoms): 3,034 to 6,211 s each on 32 vCPUs (AMD EPYC).", "single points with a core hole in VASP, in PBEsol, then r²SCAN, then LAK, 15 runs (288 to 289 atoms): 1,788 to 11,278 s each on 32 vCPUs (AMD EPYC, Intel Xeon)."]}